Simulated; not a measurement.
{"formula": "Nb2FeNiSn2", "space_group": "I-42d", "property": "Bader charges", "method": {"name": "r²SCAN, with Bader's analysis of the density", "program": "our DFT code", "known_error": "In our tests on over 100 crystals, our DFT code's and VASP's mean charges of an element differed by 0.01 e in the median, and by about 0.3 e at most, in perchlorates, where our DFT code's match a calculation with all the electrons."}, "notes": ["A Bader charge is not an oxidation state: in a salt it's usually smaller, and in an alloy it also counts how the atoms share the space.", "Our own script averages the atoms' charges, and gives any maximum of the density on a bond between two like atoms of a non-metal or metalloid to those atoms.", "The values leave out spin–orbit coupling.", "The remaining notes are on the crystal's structure and ground state.", "In an intermetallic compound, boride, carbide or silicide of a transition metal, the gap in r²SCAN can be too wide as well as too narrow."], "values": {"mean_charges_e": {"Nb": 1.09, "Fe": -0.88, "Ni": -1.03, "Sn": -0.14}, "mean_basin_volumes_Å3": {"Nb": 15.8, "Fe": 15.3, "Ni": 15.8, "Sn": 21.4}}, "structure": {"cell": {"a": 5.955, "c": 11.897}, "sites": [["Nb", "8d", 0.2378, 0.25, 0.125], ["Fe", "4a", 0, 0, 0], ["Ni", "4b", 0, 0, 0.5], ["Sn", "8d", 0.745, 0.25, 0.125]], "relaxed_in": "r²SCAN", "starting_structure": "a calculated one from the Open Quantum Materials Database"}, "ground_state": {"method": "r²SCAN", "program": "our DFT code", "energy_above_hull_meV_per_atom": 0, "magnetic_order": "none"}, "run_times": {"this_property": ["Our DFT code, r²SCAN single point with Bader charges (12 atoms, 200 k-points): 59 s on 4 vCPUs (AMD EPYC)."]}}